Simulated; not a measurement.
{"formula": "Sr4AuIn3", "space_group": "P4/mmm", "property": "relaxed structure and formation energy", "method": {"name": "r²SCAN", "program": "dft", "known_error": "On alloys and other crystals with few anions or none in our tests, it missed measured formation enthalpies by 0.05 eV per atom and volumes by 1.5% on average. Its competing phases and elements may have used any of our builds. Put on one zero, their energies agreed within 0.13 meV per atom in nine of ten, but about one magnetic run in fifty ended in another state."}, "notes": ["A learned potential took the relaxation's first steps, and DFT finished it. No distortion of lower symmetry was looked for, except any that an order of spins or orbitals brings, so the crystal may be unstable against one.", "The values with spin–orbit coupling rest on a further run, with no atom moved. All the others leave it out.", "The hull is built from a list of measured and predicted phases of these elements, in the same method. Most of those were relaxed by a learned potential and then loosely by DFT, which in a few left the potential's cell as it was.", "In our tests the cohesive energies of 22 transition metals missed by 0.4 eV per atom on average, and a compound carries its elements' errors in proportion.", "The states at the Fermi level are averaged over about 0.1 eV.", "A label such as Sr1 counts that element's sites, in the structure's order.", "The formation energy is relative to fcc Sr (ferromagnetic in r²SCAN, unlike the real metal; the moments lower that metal by about 8 meV per Sr atom), fcc Au and tetragonal In.", "Our list of phases has no other structure of this formula, so none was compared."], "structure": {"cell": {"a": 3.945, "c": 16.39}, "sites": [["Sr", "2g", 0, 0, 0.1134], ["Sr", "2g", 0, 0, 0.3726], ["Au", "1c", 0.5, 0.5, 0], ["In", "1d", 0.5, 0.5, 0.5], ["In", "2h", 0.5, 0.5, 0.2453]], "relaxed_in": "r²SCAN", "before_relaxation": {"source": "a calculated one from the Alexandria database", "space_group": "P4/mmm", "cell": {"a": 3.998, "c": 16.238}, "sites": [["Sr", "2g", 0, 0, 0.1146], ["Sr", "2g", 0, 0, 0.3731], ["Au", "1c", 0.5, 0.5, 0], ["In", "1d", 0.5, 0.5, 0.5], ["In", "2h", 0.5, 0.5, 0.2478]]}}, "values": {"formation_energy_eV_per_atom": -0.583, "energy_above_hull_meV_per_atom": 46, "cohesive_energy_eV_per_atom": 2.81, "band_gap_eV": 0.0, "states_at_fermi_level_per_eV_per_atom": 0.54, "unenhanced_sommerfeld_coefficient_mJ_per_K2_per_mol_of_atoms": 1.27, "density_g_per_cm3": 5.81, "volume_Å3_per_atom": 31.89, "magnetic_order": "none", "formation_energy_with_spin_orbit_eV_per_atom": -0.584, "band_gap_with_spin_orbit_eV": 0.0, "states_at_fermi_level_with_spin_orbit_per_eV_per_atom": 0.55, "dimensions_of_bonding": 3, "is_polar": false, "nearest_neighbours_Å": {"Sr–Au": 3.35, "Sr–In": 3.48}, "neighbours": {"Sr1": "4 Au at 3.35 Å, 4 In at 3.53 Å and 5 Sr (1 at 3.72 and 4 at 3.95 Å)", "Sr2": "8 In at 3.48 Å and 4 Sr at 3.95 Å", "Au": "8 Sr at 3.35 Å [cube]", "In1": "8 Sr at 3.48 Å", "In2": "8 Sr (4 at 3.48 and 4 at 3.53 Å)"}, "shortest_distances_of_other_pairs_Å": {"Au–Au": 3.95, "In–In": 3.95}, "lowest_mixture_of_other_formulas": [{"formula": "SrIn", "space_group": "Fdd2", "share_of_atoms": 0.75, "formation_energy_eV_per_atom": -0.564, "structure_is_from": "the Materials Project"}, {"formula": "SrAu", "space_group": "P2_1/m", "share_of_atoms": 0.25, "formation_energy_eV_per_atom": -0.822, "structure_is_from": "the Materials Project"}], "energy_above_that_mixture_meV_per_atom": 46}, "notes_on_the_results": {"notes": ["The relaxed crystal is itself among the listed phases, one from Alexandria.", "No lower state came from starting with parallel or opposed spins."]}, "run_times": {"relaxation_and_ground_state": ["The learned potential PET-MAD, first guess at the structure, which DFT may not use (8 atoms): 11 s on 4 vCPUs (Intel Xeon).", "r²SCAN single point, 9 runs (8 atoms): from 10 s (196 k-points, light settings) to 30 s (243 k-points, spin-polarised, light settings) on 4 vCPUs (AMD EPYC), summing to 2.5 min.", "r²SCAN single point, 5 runs (16 atoms, spin-polarised, light settings): from 13 s (98 k-points) to 25 s (128 k-points) on 16 vCPUs (AMD EPYC), summing to 1.7 min.", "r²SCAN relaxation (8 atoms, 196 k-points, 5 steps): 12 s on 16 vCPUs (AMD EPYC).", "r²SCAN single point with band energies (8 atoms, 196 k-points, bands at 111 k-points): 8 s on 16 vCPUs (AMD EPYC).", "r²SCAN single point with density of states (8 atoms, 98 k-points, 784-point k-mesh for the density of states): 28 s on 4 vCPUs (AMD EPYC).", "r²SCAN+SOC single point with density of states (8 atoms, 98 k-points, 784-point k-mesh for the density of states): 20 s on 16 vCPUs (AMD EPYC).", "Together these used 50 vCPU-minutes."]}}